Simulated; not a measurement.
{"formula": "CeRhIn", "space_group": "P-62m", "property": "phonon-limited electrical resistivity", "method": {"name": "An attempt at harmonic phonons and their coupling to each spin's electrons by linear response in PBEsol, without spin–orbit coupling", "program": "dft", "known_error": "It leaves out magnons and disorder of the spins, and in our tests it gave 0.24 to 0.79 times the measured resistivities of seven magnets that are ordered at 300 K, and Fe's current a polarisation of 21%, against 77% measured in a film (arXiv:2412.20531), but no crystal in those tests has f electrons among its bands."}, "notes": ["It's in PBEsol since we don't run r²SCAN's linear response on magnets.", "The remaining notes are on the crystal's structure and ground state.", "A real form can lie above another if it is made at high pressure or temperature. DFT can also misrank two forms, as r²SCAN puts rutile above anatase, and hcp Co above bcc.", "r²SCAN leaves the 4f electron of trivalent Ce at the Fermi level, which can make an insulator a metal. A partly filled 4f shell has several states in r²SCAN, and a calculation can end in one that is up to 0.1 eV per atom above the lowest.", "r²SCAN can give a metal moments that are too large, or that the real one lacks, and can choose the wrong order."], "caution": "The crystal's structure or ground state is in some doubt; see the notes after the results.", "structure": {"cell": {"a": 7.59, "c": 4.025}, "sites": [["Ce", "3f", 0.4135, 0, 0], ["Rh", "1a", 0, 0, 0], ["Rh", "2d", "1/3", "2/3", 0.5], ["In", "3g", 0.7523, 0, 0.5]], "relaxed_in": "r²SCAN", "starting_structure": "a calculated one from the Materials Project"}, "values": {"resistivity_300K_microohm_cm": null}, "ground_state": {"method": "r²SCAN", "program": "dft", "energy_above_hull_meV_per_atom": 34, "magnetic_order": "ferromagnetic", "kind_of_order_is_decided_in_this_method": false}, "notes_on_the_results": {"notes": ["No value is given. PBEsol loses its moments, so the response would be of another state than the ground state's. Either state may be the real one. PBEsol treats the f electrons of Ce as ordinary band electrons, which is wrong where they are nearly localised.", "The remaining notes are on the crystal's structure and ground state.", "The crystal lies 34 meV per atom above another structure of this formula, one built by analogy with a form of LuRhIn, in space group Pnma.", "The magnetic order is undecided, since the lowest states are too close to rank with confidence."]}, "run_times": {"this_property": ["PBEsol single point, 3 runs (9 atoms): from 8 s (54 k-points, spin-polarised) to 38 s (637 k-points, spin-polarised) on 4 vCPUs (AMD EPYC), summing to 70 s.", "PBEsol relaxation (9 atoms, 225 k-points, 5 steps): 18 s on 4 vCPUs (AMD EPYC).", "Together these used 5.9 vCPU-minutes."]}}